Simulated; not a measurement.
{"property": "hyperfine couplings of a paramagnetic defect, as ESR and ENDOR would see them", "host": "rock-salt MgO", "formula": "MgO", "defect": "an interstitial O", "symbol": "O_i", "charge": -1, "spin_S": "1/2", "method": "Every coupling is calculated by DFT, and not measured, in the plane-wave PAW program VASP 6.6.1 (a patched build), with the tensors as in Szász, Hornos, Marsman and Gali (Phys. Rev. B 88, 075202). Each is under its method's name: the screened hybrid HSE06; DD-PBE0, an unscreened hybrid with a share of 1/ε∞ = 0.333 of exact exchange (with ε∞ from r²SCAN in our DFT code); the meta-GGA r²SCAN; or the GGA PBEsol. With less exact exchange a trapped carrier tends to spread further. The cell has 160 sites, on r²SCAN's lattice from our DFT code, with the Γ point alone, a cutoff of 405 eV and the PAW files Mg_pv and O. The starting structure and the spin came from an earlier search over sites, shapes and spins, in r²SCAN and HSE06 in our DFT code. HSE06 relaxed it at that spin, aiming at forces under 0.05 eV/Å. Each method was then made self-consistent at that one structure and spin, from HSE06's orbitals. The contact term includes VASP's perturbative term for the core's polarisation at O, which VASP finds with a GGA's potential in every method. It leaves out the frozen core's polarisation at Mg. The calculation is scalar-relativistic, with no spin–orbit coupling, and so has no g shift and no orbital term. It has no vibrations either. Nuclear spins, moments and abundances are from EasySpin's table, after Stone (IAEA INDC(NDS)-0658 and 0650).", "lab_check": "For nuclei other than transition-metal guests' own, the method passed its check against 73 measured couplings of 45 centres: HSE06's median error in a coupling's size was 7%, with 65 within 30%. DD-PBE0's was 7%, r²SCAN's 10% and PBEsol's 19%. HSE06's median error in 16 measured quadrupole couplings' sizes was 8%, and 58 of 71 centres had the point group of their source's model. Signs weren't checked, and many of the measured values were read from abstracts or from others' tables. Another 8 measured centres have no finished calculation.", "known_error": "In tests in HSE06 on a few centres, the largest coupling of the atom with the most spin changed by up to 7% in a cell twice as large (5 centres, in SiC, AlN, Si₃N₄ and HfO₂), by up to 3% with a higher cutoff and finer grids (9 centres), and by under 1% when relaxed further (10). In the first two of those tests, weaker couplings changed by up to 11% and 6%. All of those were at the Γ point. For five more centres in smaller cells of InGaZnO₄, In₂O₃ and ZnO, three of them at a mean-value point, the higher cutoff and finer grids changed none by over 4%. In narrower gaps the spin reaches further, and the errors are larger: for Se⁺ in Si, in PBEsol, 512 sites on a mesh changed the nearest Si's coupling by about 20%, and a weaker one by over a factor of two. Each PAW file was tested on a few small radicals or free ions, against all-electron X2C in PySCF in the same functional, with the coupling's operator by our own code. Each isotope below has VASP's error in a for the worst test with s-like spin, and for the worst with pure p or d spin, whose a comes from polarisation alone, where there was such a test. Those errors are percentages of the all-electron HSE06 value, and a positive one lies on the side away from zero. With p or d spin, much of r²SCAN's and PBEsol's difference from HSE06 in a is this error in the core's treatment, so b and the atoms' spins compare the functionals more fairly. The field gradients weren't tested in that way. Quadrupole couplings of B, Zn, Ga, Ge and In may be somewhat off. Searching 47 defects again, with three times the random moves, found a state that was over 0.1 eV lower at 5 of their 154 stable charges (3%), all in oxides.", "definitions": "Couplings are for H = S·A·I, with the state's whole spin S, and include the sign of the isotope's magnetic moment. The isotropic part a is the contact term. The axial part b is half of the dipolar principal value of largest size, so an axial tensor has a + 2b along its axis and a − b across it. At g = 2, 28.0 MHz splits a line by 1 mT. Vzz is the electric field gradient's principal value of largest size, and η is |Vxx − Vyy|/|Vzz|. In the methods other than HSE06, b and Vzz are from the principal values whose axes lie nearest to HSE06's. An atom's spin is the net spin, in electrons, of all the space that is nearer to it than to any other atom, so a vacancy's is shared among its neighbours. The parts by angular momentum are those within its PAW sphere, which misses much of a diffuse orbital and can take in some of a neighbour's. Places are in Å from the defect's middle. They and the axes are in the Cartesian frame of the primitive cell below. A small v is a vacancy.", "notes": ["In the search this charge was never the lowest, at any Fermi level in the gap, so it would be seen only out of equilibrium, as after light or irradiation."], "structure_in_HSE06": {"in_words": "One O lies 0.94 Å from a 6-fold site of O, with 3 Mg at 1.85 Å and 1 O at 1.88 Å. Of the host's other atoms, these have drawn apart: Mg–O from 2.10 to 2.86 Å, Mg–O from 2.10 to 2.87 Å and Mg–O from 2.10 to 2.87 Å.", "atoms_as_element_x_y_z_spin": ["O 0.54 -0.54 -0.54 0.47", "Mg 0.00 0.00 -2.22 0.00", "Mg 2.22 0.00 0.01 0.00", "Mg -0.01 -2.22 0.00 0.00", "O -0.54 0.54 0.54 0.47", "O -0.03 -2.24 -2.24 0.01", "O 2.24 -2.24 0.03 0.01", "O 2.24 0.03 -2.24 0.01", "Mg 2.06 -2.06 -2.06 0.00", "Mg -2.22 -0.01 -0.01 0.00", "Mg 0.01 2.22 -0.01 0.00", "Mg 0.00 -0.01 2.22 0.00"]}, "spin_on_all_atoms_by_element": {"HSE06": {"Mg": -0.01, "O": 1.01}, "DD-PBE0": {"Mg": -0.01, "O": 1.01}, "r²SCAN": {"Mg": -0.01, "O": 1.01}, "PBEsol": {"Mg": 0.01, "O": 0.99}}, "isotopes": {"¹⁷O": {"I": "5/2", "γ/2π_MHz/T": -5.774, "Q_barn": -0.0256, "natural_abundance_percent": 0.038, "tests_on_radicals": {"with s-like spin": {"all_electron_a_in_HSE06_MHz": -275, "VASP's_error_percent": {"HSE06": 3, "r²SCAN": 15, "PBEsol": 6}}, "with pure p spin": {"all_electron_a_in_HSE06_MHz": -58.8, "VASP's_error_percent": {"HSE06": 5, "r²SCAN": 69, "PBEsol": 19}}, "VASP's_error_in_b_in_HSE06_percent": 2}}, "²⁵Mg": {"I": "5/2", "γ/2π_MHz/T": -2.608, "Q_barn": 0.199, "natural_abundance_percent": 10.0, "tests_on_radicals": {"with s-like spin": {"all_electron_a_in_HSE06_MHz": -177, "VASP's_error_percent": {"HSE06": 0, "r²SCAN": -6, "PBEsol": 0}}, "VASP's_error_in_b_in_HSE06_percent": 1}}}, "about_the_shells": "No symmetry was imposed on the runs. The approximate point group has those of the crystal's operations that keep the nearby atoms within 0.07 Å (0.2 Å in a flexible network, if its bonds match), and the main spins and their couplings within 15%, in HSE06 or on a mesh if one was run. Spins and tensors are averaged over it, since the supercell and its k-point often have less symmetry than the defect. Where they split like nuclei by more than that, the group found is too low. A shell is the nuclei of one element that lie about as far from the defect's middle and whose principal values match within about 5% of the largest, by symmetry or by chance. Its values are their mean, and its place, neighbours and axis are those of one of them. Only the defect's own atoms, those with the most spin and the most strongly coupled are given, and none that lies nearly as close to the defect's image in the next cell. The values are for one frozen structure, whose spin can be gathered on fewer atoms than ESR finds. A real centre that hops or tunnels between like distortions shows their average, and one on another of the host's sites may differ.", "approximate_point_group": "D3d", "shells": [{"nucleus": "¹⁷O", "count": 2, "role": "the defect's own and the one with the most spin in HSE06", "place_Å": "0.54 -0.54 -0.54", "neighbours": "3 Mg at 1.85 Å and 1 O at 1.88 Å", "spin_on_each_atom": {"HSE06": 0.469, "DD-PBE0": 0.474, "r²SCAN": 0.463, "PBEsol": 0.446}, "spin_in_its_sphere_in_HSE06": {"s": 0.019, "p": 0.4}, "isotropic_a_MHz": {"HSE06": -134, "DD-PBE0": -143, "r²SCAN": -154, "PBEsol": -111}, "core's_part_of_a_in_HSE06_MHz": 65.4, "axial_b_MHz": {"HSE06": -78.9, "DD-PBE0": -80.2, "r²SCAN": -78.1, "PBEsol": -73.1}, "principal_values_in_HSE06_MHz": [-292, -55.6, -55.6], "axis_of_b_in_HSE06": "-0.58 0.58 0.58", "quadrupole_coupling_eQVzz/h_MHz": {"HSE06": -7.09, "DD-PBE0": -7.2, "r²SCAN": -6.98, "PBEsol": -6.6}, "η_in_HSE06": 0.0}, {"nucleus": "¹⁷O", "count": 6, "place_Å": "-2.24 2.24 -0.03", "from_the_nearest_atom_with_the_most_spin_Å": 2.47, "neighbours": "6 Mg at 2.00 to 2.25 Å", "spin_on_each_atom": {"HSE06": 0.013, "DD-PBE0": 0.012, "r²SCAN": 0.014, "PBEsol": 0.016}, "spin_in_its_sphere_in_HSE06": {"s": 0.001, "p": 0.01}, "isotropic_a_MHz": {"HSE06": -7.77, "DD-PBE0": -7.53, "r²SCAN": -9.11, "PBEsol": -8.73}, "core's_part_of_a_in_HSE06_MHz": 1.64, "axial_b_MHz": {"HSE06": -2.41, "DD-PBE0": -2.3, "r²SCAN": -2.66, "PBEsol": -2.82}, "principal_values_in_HSE06_MHz": [-12.6, -5.38, -5.34], "axis_of_b_in_HSE06": "0.61 -0.61 0.51", "quadrupole_coupling_eQVzz/h_MHz": {"HSE06": 1.77, "DD-PBE0": 1.79, "r²SCAN": 1.77, "PBEsol": 1.66}, "η_in_HSE06": 0.17}, {"nucleus": "²⁵Mg", "count": 6, "place_Å": "0.00 -0.01 2.22", "from_the_nearest_atom_with_the_most_spin_Å": 1.85, "neighbours": "6 O at 1.85 to 2.25 Å", "spin_on_each_atom": {"HSE06": -0.003, "DD-PBE0": -0.003, "r²SCAN": -0.003, "PBEsol": -0.001}, "spin_in_its_sphere_in_HSE06": {"s": -0.001, "p": -0.001}, "isotropic_a_MHz": {"HSE06": 3.05, "DD-PBE0": 3.17, "r²SCAN": 3.03, "PBEsol": 2.88}, "axial_b_MHz": {"HSE06": -0.23, "DD-PBE0": -0.23, "r²SCAN": -0.2, "PBEsol": -0.22}, "principal_values_in_HSE06_MHz": [3.42, 3.15, 2.59], "axis_of_b_in_HSE06": "0.34 -0.34 0.87", "quadrupole_coupling_eQVzz/h_MHz": {"HSE06": -18.7, "DD-PBE0": -18.6, "r²SCAN": -19.0, "PBEsol": -17.8}, "η_in_HSE06": 0.0}, {"nucleus": "²⁵Mg", "count": 2, "place_Å": "-2.06 2.06 2.06", "from_the_nearest_atom_with_the_most_spin_Å": 2.63, "neighbours": "6 O at 2.11 to 2.17 Å", "spin_on_each_atom": {"HSE06": 0.003, "DD-PBE0": 0.003, "r²SCAN": 0.003, "PBEsol": 0.005}, "isotropic_a_MHz": {"HSE06": 0.83, "DD-PBE0": 0.91, "r²SCAN": 0.72, "PBEsol": 0.23}, "axial_b_MHz": {"HSE06": -0.22, "DD-PBE0": -0.21, "r²SCAN": -0.22, "PBEsol": -0.24}, "principal_values_in_HSE06_MHz": [1.05, 1.05, 0.39], "axis_of_b_in_HSE06": "0.58 -0.58 -0.58", "quadrupole_coupling_eQVzz/h_MHz": {"HSE06": 2.47, "DD-PBE0": 2.49, "r²SCAN": 2.56, "PBEsol": 2.13}, "η_in_HSE06": 0.0}], "agreement_between_methods": {"about": "Each is against HSE06. The overlap is 1 − Σ|s − s′|/Σ(|s| + |s′|) over all atoms, and is 1 where their spins are the same. The counts and the mean are over the shells above that have a principal value of 5 MHz or more in HSE06, and the mean is of the changes' sizes, in the principal value whose axis lies nearest to that of HSE06's largest.", "DD-PBE0": {"overlap_of_the_atoms'_spins": 0.99, "shells_with_the_same_sign_of_a": "2 of 2", "same_strongest_shell": true, "mean_change_in_the_largest_principal_value_percent": 4}, "r²SCAN": {"overlap_of_the_atoms'_spins": 0.99, "shells_with_the_same_sign_of_a": "2 of 2", "same_strongest_shell": true, "mean_change_in_the_largest_principal_value_percent": 10}, "PBEsol": {"overlap_of_the_atoms'_spins": 0.96, "shells_with_the_same_sign_of_a": "2 of 2", "same_strongest_shell": true, "mean_change_in_the_largest_principal_value_percent": 13}}, "host_crystal": {"space_group": "Fm-3m", "primitive_cell_Å": ["2.1019 -2.1019 0.0000", "-2.1019 0.0000 -2.1019", "2.1019 2.1019 0.0000"], "supercell_matrix": [[1, 4, 5], [-1, -2, 3], [3, -2, -1]], "nearest_image_Å": 12.6}, "run_times": ["a rough start in PBEsol or PBEsol+U, an HSE06 relaxation, and the couplings in HSE06 and then in the three other methods, in VASP (161 atoms): 3,101 s on 16 vCPUs (AMD EPYC)."]}